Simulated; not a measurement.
{"formula": "Pd4Pt5Sn4", "space_group": "I4/m", "property": "Bader charges", "method": {"name": "r²SCAN, with Bader's analysis of the density", "program": "our DFT code", "known_error": "In our tests on over 100 crystals, our DFT code's and VASP's mean charges of an element differed by 0.01 e in the median, and by about 0.3 e at most, in perchlorates, where our DFT code's match a calculation with all the electrons."}, "notes": ["Sites are numbered by element in the order of the structure's list, and are given only where an element's atoms differ by 0.05 e or more.", "A Bader charge is not an oxidation state: in a salt it's usually smaller, and in an alloy it also counts how the atoms share the space.", "Our own script averages the atoms' charges, and gives any maximum of the density on a bond between two like atoms of a non-metal or metalloid to those atoms.", "Electrons between the atoms, as in an electride, count as an atom's unless the density has a maximum there.", "The values leave out spin–orbit coupling."], "values": {"mean_charges_e": {"Pd": -0.25, "Pt": -0.61, "Sn": 1.01}, "charges_of_unlike_sites_e": {"Pt1": -0.48, "Pt2": -0.64}, "mean_basin_volumes_Å3": {"Pd": 16.4, "Pt": 18.8, "Sn": 14.8}}, "structure": {"cell": {"a": 10.384, "c": 4.052}, "sites": [["Pd", "8h", 0.0886, 0.3908, 0], ["Pt", "2a", 0, 0, 0], ["Pt", "8h", 0.3127, 0.5756, 0], ["Sn", "8h", 0.1196, 0.7593, 0]], "relaxed_in": "r²SCAN", "starting_structure": "a calculated one from the Alexandria database"}, "ground_state": {"method": "r²SCAN", "program": "our DFT code", "energy_above_hull_meV_per_atom": 88, "magnetic_order": "none"}, "run_times": {"this_property": ["Our DFT code, r²SCAN single point with Bader charges (13 atoms, 384 k-points): 19 s on 16 vCPUs (Intel Xeon)."]}}